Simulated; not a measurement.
{"material": "amorphous Al₈₀Si₁₂B₈ oxynitride with 27% N", "family": "silicate glasses and oxynitrides", "design": {"base": "Al", "second": "Si", "second_percent": 12, "third": "B", "third_percent": 8, "fourth": null, "fourth_percent": 0, "nitrogen": 27}, "nominal_atomic_percent": {"Al": 33.69, "B": 3.37, "N": 15.63, "O": 42.26, "Si": 5.05}, "method": "One cell of this glass, which learned potentials quenched from the melt and DFT then relaxed. One cell's values scatter about the glass's. Springs kept the hot anions from pairing. So fast a quench leaves more disorder than a real glass has, and the composition may really crystallise or unmix. VASP then calculated the cells in r²SCAN+rVV10 at one k-point, without spin. A cell counts as relaxed if no force is over 0.15 eV/Å. A learned potential proposes how the ions follow a strain or a field, and directions in which it slides are pinned. That can leave one cell's modulus a fifth too high. The moduli are Voigt's averages, an upper bound. Neighbours are counted within 1.32 times the cation's usual distance to its three nearest anions, and their means are over the cations. The mean bond length averages each kind of bond's median. The formation energy is from the elements' crystals and molecules, whose runs had their own cutoff and k-meshes, with no correction. The electrons' responses are plain r²SCAN's. The spectrum is of independent electrons on a finer mesh, with the empty bands raised by HSE06's shift. Tauc's line is fitted where α is 30,000 to 200,000 per cm, and no gap is given where it ends well below the cells' lowest transitions. The index is at 633 nm, from ε∞ in a finite field, with that spectrum's dispersion.", "check_against_measurements": {"summary": "Against measurements on dense films and bulk glasses of oxides and oxynitrides, this method's mean error, and its root-mean-square error in a change, were: density 1% low and 5% (45 cases); Young's modulus 18% low and 21% (29 cases); index 1% high and 3% (34 cases); dielectric constant κ 3% low and 37% (76 cases); Tauc gap 13% low and 23% (31 cases, and 1 with no value). Over amorphous materials of all sorts, they were 1% high and 2% for 50 bond lengths, and 1% high and 13% for 53 coordination numbers. No formation energy or thermal conductivity was compared.", "properties": {"density": {"bar": "met", "least_change_taken_as_resolved": "12%"}, "Young's modulus": {"bar": "missed, with an error in a change of 21% (23% among films), against a bar of 11% and 64% for predicting no change", "least_change_taken_as_resolved": "26%"}, "refractive index": {"bar": "missed, with an error in a change of 4.1% among films, against a bar of 3.5% and 19% for predicting no change", "least_change_taken_as_resolved": "7%"}, "dielectric constant κ": {"bar": "missed, with an error in a change of 37% (45% among films), against a bar of 15% and 90% for predicting no change", "least_change_taken_as_resolved": "45%"}, "Tauc gap": {"bar": "missed, with an error in a change of 23%, against a bar of 9% and 39% for predicting no change", "least_change_taken_as_resolved": "26%"}, "mean bond length": {"bar": "missed, with an error in a change of 2.7% among films, against a bar of 2% and 22% for predicting no change", "least_change_taken_as_resolved": "4%"}, "mean coordination number": {"bar": "missed, with an error in a change of 13% (15% among films), against a bar of 10% and 69% for predicting no change", "least_change_taken_as_resolved": "17%"}}}, "caution": "Some of these results are doubtful; see the notes after them.", "atoms_in_the_cell": {"Al": 35, "B": 3, "N": 16, "O": 43, "Si": 5}, "density_g_per_cm3": 3.021, "youngs_modulus_gpa": 157.136, "mean_coordination": 4.256, "mean_bond_length_angstrom": 1.792, "formation_energy_ev_per_atom": -2.568, "bulk_modulus_gpa": 107.106, "shear_modulus_gpa": 62.58, "failures": [], "structure_from_the_learned_potential": {"cubic_cell_side_angstrom": 10.389, "positions_angstrom": {"Al": [[0.677, 0.65, 6.402], [0.495, 3.847, 6.092], [4.282, 7.355, 8.496], [1.027, 9.66, 10.27], [3.326, 0.008, 8.337], [9.318, 3.585, 3.002], [4.349, 8.131, 4.224], [6.038, 6.35, 6.119], [7.685, 6.117, 8.652], [4.277, 4.371, 7.711], [2.968, 8.686, 2.059], [2.918, 1.147, 1.08], [5.662, 9.779, 2.12], [1.584, 4.247, 9.09], [3.687, 3.042, 2.724], [9.186, 9.724, 8.892], [9.748, 6.799, 5.14], [6.532, 4.052, 3.864], [3.779, 5.08, 4.826], [0.069, 7.937, 2.255], [9.114, 0.275, 3.766], [5.684, 1.797, 8.224], [5.063, 7.024, 0.96], [7.044, 4.496, 1.041], [4.73, 3.779, 10.307], [1.135, 4.986, 3.189], [0.882, 1.848, 3.421], [7.311, 1.1, 0.219], [9.399, 2.197, 8.443], [1.837, 7.187, 9.925], [9.644, 5.65, 0.604], [1.779, 7.703, 4.693], [1.176, 8.388, 7.56], [6.27, 9.144, 9.285], [7.947, 8.611, 1.426]], "B": [[6.09, 2.163, 2.083], [0.139, 5.718, 8.332], [0.536, 1.816, 0.051]], "N": [[3.883, 1.664, 7.887], [0.511, 3.557, 4.19], [6.697, 0.889, 1.946], [2.613, 9.101, 3.901], [0.579, 6.76, 3.641], [0.668, 5.733, 9.789], [9.514, 0.618, 7.431], [7.974, 10.058, 5.142], [0.23, 8.617, 9.045], [0.988, 4.923, 7.497], [2.709, 1.471, 3.051], [3.629, 3.783, 6.096], [5.401, 2.856, 3.141], [7.812, 4.492, 2.639], [1.482, 8.326, 1.104], [6.159, 8.478, 0.734]], "O": [[4.248, 7.496, 2.515], [5.559, 5.366, 4.692], [5.59, 3.568, 8.686], [6.246, 2.91, 0.778], [8.097, 7.309, 5.138], [0.323, 0.572, 4.661], [1.454, 2.265, 6.556], [6.357, 7.266, 8.738], [8.249, 2.21, 9.672], [9.257, 3.333, 7.109], [8.179, 9.784, 10.386], [3.691, 7.085, 10.229], [9.47, 1.794, 2.872], [4.911, 9.925, 3.834], [5.994, 0.603, 9.504], [7.22, 5.292, 7.04], [9.412, 9.331, 2.612], [9.475, 5.154, 5.579], [0.024, 4.593, 1.828], [7.628, 9.409, 7.897], [2.938, 4.606, 3.269], [3.67, 2.763, 0.928], [2.481, 0.232, 9.914], [3.319, 4.388, 9.238], [6.859, 1.416, 6.999], [0.543, 2.763, 9.403], [8.088, 5.215, 10.165], [3.279, 6.801, 4.996], [1.902, 9.974, 7.19], [5.78, 8.005, 5.368], [9.144, 7.221, 1.279], [4.585, 9.109, 8.394], [0.565, 7.844, 5.996], [6.972, 8.604, 3.074], [2.479, 7.445, 8.211], [10.301, 0.636, 10.171], [9.331, 6.318, 8.06], [3.422, 0.94, 5.475], [4.685, 6.066, 7.278], [7.516, 3.429, 5.164], [1.213, 1.941, 1.202], [3.921, 10.058, 1.486], [5.455, 5.287, 0.752]], "Si": [[3.407, 0.259, 4.032], [3.177, 2.205, 6.466], [7.236, 8.61, 4.678], [8.265, 4.283, 6.244], [7.911, 0.234, 6.761]]}}, "structure_relaxed_by_dft": {"cubic_cell_side_angstrom": 10.371, "positions_angstrom": {"Al": [[0.692, 0.645, 6.364], [0.502, 3.836, 6.073], [4.268, 7.34, 8.469], [1.029, 9.643, 10.27], [3.328, 0.007, 8.327], [9.295, 3.608, 3.016], [4.325, 8.117, 4.23], [6.081, 6.366, 6.111], [7.687, 6.097, 8.627], [4.289, 4.377, 7.692], [2.966, 8.663, 2.06], [2.917, 1.147, 1.092], [5.649, 9.743, 2.118], [1.59, 4.244, 9.067], [3.681, 3.05, 2.727], [9.18, 9.703, 8.882], [9.7, 6.794, 5.161], [6.517, 4.063, 3.854], [3.784, 5.095, 4.842], [0.047, 7.924, 2.256], [9.076, 0.293, 3.737], [5.685, 1.8, 8.209], [5.045, 7.003, 0.958], [7.035, 4.479, 1.021], [4.724, 3.762, 10.283], [1.14, 4.987, 3.196], [0.878, 1.854, 3.385], [7.285, 1.097, 0.218], [9.405, 2.182, 8.421], [1.818, 7.187, 9.886], [9.629, 5.631, 0.603], [1.753, 7.707, 4.694], [1.172, 8.386, 7.545], [6.275, 9.118, 9.263], [7.916, 8.586, 1.419]], "B": [[6.097, 2.14, 2.094], [0.14, 5.71, 8.302], [0.517, 1.803, 0.068]], "N": [[3.884, 1.664, 7.882], [0.513, 3.554, 4.186], [6.702, 0.867, 1.958], [2.608, 9.09, 3.901], [0.55, 6.754, 3.651], [0.665, 5.719, 9.766], [9.515, 0.599, 7.406], [7.953, 10.045, 5.122], [0.246, 8.586, 9.05], [0.989, 4.91, 7.474], [2.714, 1.478, 3.051], [3.643, 3.777, 6.083], [5.4, 2.848, 3.13], [7.793, 4.514, 2.626], [1.472, 8.305, 1.118], [6.135, 8.461, 0.728]], "O": [[4.24, 7.473, 2.519], [5.562, 5.38, 4.686], [5.595, 3.565, 8.666], [6.244, 2.881, 0.765], [8.024, 7.282, 5.207], [0.316, 0.574, 4.63], [1.457, 2.259, 6.543], [6.364, 7.252, 8.709], [8.241, 2.182, 9.639], [9.25, 3.301, 7.081], [8.147, 9.746, 10.351], [3.674, 7.074, 10.206], [9.432, 1.819, 2.868], [4.908, 9.907, 3.825], [5.978, 0.596, 9.484], [7.206, 5.251, 7.041], [9.38, 9.323, 2.596], [9.447, 5.14, 5.568], [0.037, 4.593, 1.833], [7.618, 9.394, 7.874], [2.941, 4.616, 3.276], [3.656, 2.768, 0.929], [2.477, 0.235, 9.904], [3.326, 4.385, 9.216], [6.863, 1.426, 6.989], [0.551, 2.752, 9.4], [8.089, 5.184, 10.129], [3.25, 6.8, 5.001], [1.912, 9.96, 7.172], [5.742, 8.016, 5.374], [9.119, 7.202, 1.268], [4.58, 9.09, 8.372], [0.529, 7.868, 5.989], [6.959, 8.55, 3.073], [2.473, 7.43, 8.172], [10.27, 0.622, 10.145], [9.316, 6.329, 8.026], [3.431, 0.94, 5.472], [4.692, 6.067, 7.247], [7.51, 3.413, 5.131], [1.187, 1.894, 1.234], [3.911, 10.045, 1.497], [5.444, 5.269, 0.74]], "Si": [[3.406, 0.264, 4.028], [3.18, 2.206, 6.464], [7.199, 8.599, 4.677], [8.249, 4.254, 6.232], [7.909, 0.236, 6.743]]}}, "notes_on_the_results": {"known_limit": "Over the 6 cells of amorphous Al₈₀Si₁₂B₈ oxynitride with 27% N, 2 of the 20 B atoms have only two neighbours. The learned potential's fast quench often leaves such atoms, so boron's coordination here, and the properties that depend on it, needn't be a real glass's."}, "run_times": ["melt and quench on the learned potential PET-MAD-S 1.6 (with VASP's single points, to correct its pressure), 6 runs (100 to 102 atoms): 3,529 to 7,956 s each on 4 vCPUs (AMD EPYC, Intel Xeon).", "r²SCAN+rVV10 relaxation in VASP, 6 runs (100 to 102 atoms): 218 to 386 s each on 16 vCPUs (AMD EPYC).", "r²SCAN response to a field in VASP, 4 runs (100 to 102 atoms): 355 to 821 s each on 16 vCPUs (AMD EPYC, Intel Xeon).", "r²SCAN+rVV10 force constants in VASP, 4 runs (100 to 102 atoms): 462 to 1,115 s each on 16 vCPUs (AMD EPYC).", "r²SCAN+rVV10 elastic constants in VASP, 6 runs (100 to 102 atoms): 503 to 954 s each on 16 vCPUs (AMD EPYC, Intel Xeon).", "HSE06 levels in VASP, 4 runs (100 to 102 atoms): 113 to 123 s each on 16 vCPUs (AMD EPYC).", "r²SCAN optical spectrum in VASP, 4 runs (100 to 102 atoms): 408 to 582 s each on 16 vCPUs (AMD EPYC)."]}